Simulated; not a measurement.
{"formula": "Zr2V3Ru", "space_group": "P6_3/mmc", "property": "phonon spectrum", "method": {"name": "harmonic phonons by finite displacements in r²SCAN", "program": "The DFT code for the forces and phonopy 4.13 for the interpolation, with our own scripts for the force constants and sums", "known_error": "In our tests on crystals that r²SCAN makes magnetic metals, the highest optical frequency at Γ, without any longitudinal shift, was typically 4% from the measured one and at worst 19% (12 crystals), but it gave a stable ferromagnet (hcp Co) a large imaginary mode in two programs."}, "notes": ["The force constants are from frozen waves at 6 distinct wavevectors, on a superlattice that is at least 10 Å across.", "Its magnetic state has less symmetry than its space group, as has any distortion that comes with it, which can split modes, and where it makes two kinds of one named point, the softer is listed.", "The electrons are smeared by 0.15 eV, which weakens any anomaly that comes from the Fermi surface.", "The sums over the modes are given whether or not the crystal survives to each temperature, and leave out anharmonicity, thermal expansion, the electrons' part and the spins' part.", "The k-points can move a metal's low modes far: in our tests a denser mesh raised one by half in one metal, and made a large imaginary one real in another.", "The spectrum is that of this magnetic state, and weak moments that the real metal lacks could hide an instability.", "An instability that the Fermi surface causes between the calculated wavevectors could be missed, as could a weak one to a uniform strain.", "The Debye temperature is that of a Debye spectrum with the same mean frequency, and can lie far from the usual one, which rests on the sound waves.", "The dispersion's lines are in the reciprocal axes of the conventional cell, and run from Γ up to the wave that doubles the primitive cell. A point with * is interpolated, which is least sure for the lowest branches, and can make a real mode imaginary. The moments make some equivalent directions unlike. Each line is only one of those, and its indices don't say which.", "The remaining notes are on the crystal's structure and ground state.", "A real form can lie above another if it is made at high pressure or temperature. DFT can also misrank two forms, as r²SCAN puts rutile above anatase, and hcp Co above bcc."], "caution": "The crystal's structure or ground state is in some doubt; see the notes after the results.", "values": {"has_imaginary_modes": false, "highest_frequency_cm-1": 322, "optical_frequencies_at_gamma_cm-1": [109, 109, 127, 133, 164, 172, 173, 174, 175, 175, 180, 181, 182, 185, 186, 197, 202, 204, 204, 208, 209, 214, 218, 219, 229, 229, 229, 230, 234, 236, 236, 308, 322], "frequencies_at_zone_boundary_cm-1": {"A": [50, 50, 51, 51, 113, 113, 170, 170, 171, 171, 172, 172, 179, 179, 179, 179, 186, 186, 202, 202, 203, 203, 212, 212, 213, 213, 221, 221, 234, 234, 235, 235, 236, 236, 312, 312], "M": [79, 107, 112, 118, 142, 148, 153, 156, 157, 157, 158, 162, 165, 169, 175, 177, 178, 180, 182, 188, 203, 204, 208, 210, 215, 225, 226, 227, 233, 234, 240, 240, 242, 255, 279, 291], "L": [116, 116, 121, 121, 125, 125, 130, 130, 161, 161, 171, 171, 172, 172, 180, 180, 182, 182, 192, 192, 205, 205, 210, 210, 219, 219, 219, 219, 227, 227, 240, 240, 249, 249, 282, 282]}, "dispersion_cm-1": {"(ζ, 0, 0)": {"ζ = 0": [0, 0, 0, 109, 109, 127, 133, 164, 171, 173, 174, 175, 175, 180, 181, 182, 185, 186, 197, 202, 204, 205, 208, 209, 215, 218, 219, 229, 229, 229, 230, 234, 236, 236, 308, 322], "ζ = 1/4*": [46, 56, 103, 117, 121, 134, 142, 146, 162, 162, 168, 171, 173, 175, 180, 182, 191, 192, 193, 194, 197, 198, 207, 210, 211, 220, 222, 231, 231, 234, 236, 237, 239, 245, 295, 308], "ζ = 1/2": [79, 107, 112, 118, 142, 148, 153, 156, 157, 157, 158, 162, 165, 169, 175, 177, 178, 180, 182, 188, 203, 204, 208, 210, 215, 225, 226, 227, 233, 234, 240, 240, 242, 255, 279, 291]}, "(ζ, ζ, 0)": {"ζ = 0": [0, 0, 0, 109, 109, 127, 133, 164, 171, 173, 174, 175, 175, 180, 181, 182, 185, 186, 197, 202, 204, 205, 208, 209, 215, 218, 219, 229, 229, 229, 230, 234, 236, 236, 308, 322], "ζ = 1/3*": [103, 103, 123, 125, 127, 127, 151, 157, 157, 158, 161, 166, 166, 170, 171, 174, 175, 181, 196, 198, 202, 202, 203, 205, 214, 218, 230, 231, 232, 234, 234, 251, 252, 259, 267, 281], "ζ = 1/2": [79, 107, 112, 118, 142, 148, 153, 156, 157, 157, 158, 162, 165, 169, 175, 177, 178, 180, 182, 188, 203, 204, 208, 210, 215, 225, 226, 227, 233, 234, 240, 240, 242, 255, 279, 291]}, "(0, 0, ζ)": {"ζ = 0": [0, 0, 0, 109, 109, 127, 133, 164, 171, 173, 174, 175, 175, 180, 181, 182, 185, 186, 197, 202, 204, 205, 208, 209, 215, 218, 219, 229, 229, 229, 230, 234, 236, 236, 308, 322], "ζ = 1/4*": [22, 24, 59, 82, 84, 152, 154, 156, 166, 171, 172, 174, 175, 176, 185, 187, 187, 192, 195, 199, 199, 200, 209, 210, 220, 220, 224, 224, 226, 231, 233, 234, 235, 236, 308, 319], "ζ = 1/2": [50, 50, 51, 51, 113, 113, 170, 170, 171, 171, 172, 172, 179, 179, 179, 179, 186, 186, 202, 202, 203, 203, 212, 212, 213, 213, 221, 221, 234, 234, 235, 235, 236, 236, 312, 312]}}, "density_of_states": {"bin_width_cm-1": 20, "percent_of_modes": [0, 0, 1, 2, 3, 4, 6, 10, 16, 16, 12, 18, 6, 1, 3, 1, 0]}, "mean_frequency_cm-1": 188, "mean_frequency_by_element_cm-1": {"Zr": 167, "V": 208, "Ru": 170}, "debye_temperature_of_the_mean_frequency_K": 361, "widest_gap_cm-1": 8, "branch_groups": [{"branches": 34, "range_cm-1": [0, 259], "kinetic_energy_percent": {"V": 47, "Zr": 35, "Ru": 17}}, {"branches": 2, "range_cm-1": [267, 322], "kinetic_energy_percent": {"V": 93}}], "zero_point_energy_meV_per_atom": 35.0, "vibrational_free_energy_meV_per_atom": {"50 K": 35, "100 K": 32, "200 K": 17, "298 K": -8, "600 K": -129, "1000 K": -349}, "vibrational_entropy_J_per_K_mol_atoms": {"50 K": 1.6, "100 K": 7.9, "200 K": 20.5, "298 K": 29.4, "600 K": 46.2, "1000 K": 58.8}, "isochoric_heat_capacity_J_per_K_mol_atoms": {"50 K": 4.5, "100 K": 14.1, "200 K": 21.3, "298 K": 23.2, "600 K": 24.5, "1000 K": 24.8}, "isochoric_specific_heat_at_298_K_J_per_g_K": 0.319, "mean_on_site_force_constant_N_per_m": {"Zr": 161, "V": 137, "Ru": 183}, "rms_displacement_along_one_axis_at_298_K_Å": {"Zr": 0.067, "V": 0.073, "Ru": 0.063}, "rms_displacement_along_one_axis_at_0_K_Å": {"Zr": 0.035, "V": 0.042, "Ru": 0.033}, "rms_displacement_by_axis_at_298_K_Å": {"Zr": {"c": 0.068, "perpendicular to c": 0.067}, "V": {"c": 0.077, "perpendicular to c": 0.071}, "Ru": {"c": 0.065, "perpendicular to c": 0.062}}}, "structure": {"cell": {"a": 5.286, "c": 8.177}, "sites": [["Zr", "4f", "1/3", "2/3", 0.0597], ["V", "6h", 0.8314, 0.6628, 0.25], ["Ru", "2a", 0, 0, 0]], "relaxed_in": "r²SCAN", "starting_structure": "a calculated one from the Materials Project"}, "ground_state": {"method": "r²SCAN", "program": "dft", "energy_above_hull_meV_per_atom": 11, "magnetic_order": "antiferromagnetic", "kind_of_order_is_decided_in_this_method": false}, "notes_on_the_results": {"notes": ["The zone's boundary is listed only where a wave doubles the cell. The softest mode there has 44% of its kinetic energy on Zr, 35% on V and 21% on Ru, and moves the atoms mostly perpendicular to c.", "The forces are those of its calculated antiferromagnetic order at 0 K.", "The remaining notes are on the crystal's structure and ground state.", "The crystal lies 11 meV per atom above another structure of this formula, one built by analogy with a form of Zr₂V₃Fe, in space group R-3m.", "The magnetic order is undecided, since the lowest states are too close to rank with confidence. DFT often gives a metal weak moments that the real one lacks, so this one's may not be real."]}, "run_times": {"this_property": ["r²SCAN single point, 55 runs (spin-polarised): from 63 s (12 atoms, 480 k-points) to 32 min (24 atoms, 240 k-points) on 16 vCPUs, summing to 16 h.", "phonopy, phonon spectrum and thermal properties from given force constants (12 atoms): 2 s on 4 vCPUs (AMD EPYC).", "phonopy, phonon density of states from given force constants (12 atoms): 1 s on 4 vCPUs (AMD EPYC).", "phonopy, phonon dispersion from given force constants (12 atoms): 2 s on 4 vCPUs (AMD EPYC).", "Together these used 260 vCPU-hours."]}}